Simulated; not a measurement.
{"formula": "AgMoCl6", "space_group": "P-1", "property": "altermagnetism and spin splitting", "method": {"name": "r²SCAN+U+rVV10 (U = 2.7 eV on Mo)", "program": "dft", "known_error": "Its classing of a given order agreed with a second analysis for all 137 antiferromagnets in our tests, so it is as sure as the calculated order and structure."}, "notes": ["These values belong to the calculated collinear order, which may well not be the real one, and another order would have others.", "In the calculated order, spins are parallel out to 5.79 Å, and opposed in all of the Mo1–Mo1 pairs at 6.29 Å and in all of the Mo2–Mo2 pairs at 6.29 Å. An element's sites are numbered as they come in the structure. The real crystal's pattern can be another.", "The remaining notes are on the crystal's structure and ground state.", "r²SCAN+U+rVV10 can choose the wrong magnetic order, or give one to a crystal that really has none.", "With a U, an order of the d orbitals can distort a crystal far more than it really does."], "caution": "The crystal's structure or ground state is in some doubt; see the notes after the results.", "values": {"is_altermagnet": false, "largest_spin_moment_within_a_sphere_μB": 1.4}, "structure": {"cell": {"a": 5.786, "b": 6.289, "c": 10.695, "alpha": 88.91, "beta": 88.23, "gamma": 88.88}, "sites": [["Ag", "2i", 0.003, 0.5136, 0.1924], ["Mo", "1a", 0, 0, 0], ["Mo", "1h", 0.5, 0.5, 0.5], ["Cl", "2i", 0.2246, 0.1582, 0.1531], ["Cl", "2i", 0.2438, 0.2285, 0.4972], ["Cl", "2i", 0.2448, 0.1425, 0.8388], ["Cl", "2i", 0.2485, 0.682, 0.0105], ["Cl", "2i", 0.2794, 0.6749, 0.663], ["Cl", "2i", 0.2851, 0.6966, 0.3505]], "relaxed_in": "r²SCAN+U+rVV10 (U = 2.7 eV on Mo)", "starting_structure": "a guess, made by putting other elements into another crystal's structure, and relaxing or resizing it with learned potentials"}, "ground_state": {"method": "r²SCAN+U+rVV10", "program": "dft", "energy_above_hull_meV_per_atom": 12, "magnetic_order": "antiferromagnetic", "kind_of_order_is_decided_in_this_method": false}, "notes_on_the_results": {"notes": ["It isn't an altermagnet, since a translation takes one spin's atoms to the other's, which makes the two spins' bands the same at every k-point. None of the orders that were searched is one.", "The remaining notes are on the crystal's structure and ground state.", "The crystal's relaxation began in space group P4_2/m with 16 atoms in the primitive cell, and didn't keep that symmetry.", "The magnetic order is undecided, since the lowest states are too close to rank with confidence.", "The crystal comes out as a metal with its U, which suits insulators: a U favours moments, and an order of charges or orbitals that would open a gap can be missed."]}}